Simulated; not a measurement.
{"formula": "AuAlS2", "space_group": "C2/c", "property": "spin–orbit splittings at the band edges", "method": {"name": "r²SCAN with spin–orbit coupling", "program": "dft", "known_error": "In our tests on 11 semiconductors with no atom heavier than tellurium, r²SCAN's split-off energies were typically 5% under the measured ones (in Carrier and Wei, arXiv:cond-mat/0403409), while its gaps are usually too narrow, and its spin splittings have had only one test against measurement (Sakano et al., arXiv:1205.3005)."}, "notes": ["The bands, and so the gap, were made self-consistent with spin–orbit coupling, with no atom moved.", "The crystal has an inversion, which with time reversal keeps every level twofold, so no band's spins are split.", "Coordinates of k are in the reciprocal axes of the conventional cell.", "The remaining notes are on the crystal's structure and ground state.", "The gap in r²SCAN is typically 20 to 30% too narrow, by our tests.", "With spin–orbit coupling a gap in r²SCAN is usually too narrow, so it needn't be nearer the real one than the gap without."], "values": {"r²SCAN_gap_without_the_coupling_eV": 1.12, "r²SCAN_gap_with_the_coupling_eV": 0.98, "valence_top_at": "zone-boundary point k = (0.5, 0.5, 0)", "conduction_bottom_at": "zone-boundary point k = (1, 0, 0)", "valence_spin_splitting_meV": 0, "valence_spin_splitting_coefficient_α_eV_Å": 0, "conduction_spin_splitting_meV": 0, "conduction_spin_splitting_coefficient_α_eV_Å": 0}, "structure": {"cell": {"a": 14.511, "b": 3.555, "c": 6.156, "beta": 107.24}, "sites": [["Au", "4a", 0, 0, 0], ["Al", "4c", 0.25, 0.25, 0], ["S", "8f", 0.1575, 0.2267, 0.6057]], "relaxed_in": "r²SCAN", "starting_structure": "a calculated one from the Alexandria database"}, "ground_state": {"method": "r²SCAN", "program": "dft", "energy_above_hull_meV_per_atom": 37, "magnetic_order": "none"}, "notes_on_the_results": {"notes": ["Without the coupling, neither edge is a threefold level that lies clear of the other bands, so no split-off energy is given.", "The remaining notes are on the crystal's structure and ground state.", "The crystal lies 37 meV per atom above another structure of this formula, one from OQMD in space group R-3m."]}, "run_times": {"this_property": ["r²SCAN+SOC single point with band energies (8 atoms, 64 k-points, with a search for the band edges over many further k-points): 6 s on 16 vCPUs (AMD EPYC)."]}}